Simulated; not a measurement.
{"formula": "Sr2CuSi", "space_group": "Amm2", "property": "Bader charges", "method": {"name": "r²SCAN, with Bader's analysis of the density", "program": "our DFT code", "known_error": "In our tests on over 100 crystals, our DFT code's and VASP's mean charges of an element differed by 0.01 e in the median, and by about 0.3 e at most, in perchlorates, where our DFT code's match a calculation with all the electrons."}, "notes": ["A Bader charge is not an oxidation state: in a salt it's usually smaller, and in an alloy it also counts how the atoms share the space.", "Our own script averages the atoms' charges, and gives any maximum of the density on a bond between two like atoms of a non-metal or metalloid to those atoms.", "Electrons between the atoms, as in an electride, count as an atom's unless the density has a maximum there."], "caution": "The crystal's structure or ground state is in some doubt; see the notes after the results.", "values": {"mean_charges_e": {"Sr": 1.26, "Cu": -1.07, "Si": -1.44}, "mean_basin_volumes_Å3": {"Sr": 23.1, "Cu": 30.1, "Si": 36.5}}, "structure": {"cell": {"a": 4.398, "b": 4.871, "c": 10.52}, "sites": [["Sr", "2a", 0, 0, 0], ["Sr", "2b", 0.5, 0, 0.2924], ["Cu", "2a", 0, 0, 0.6831], ["Si", "2b", 0.5, 0, 0.6024]], "relaxed_in": "r²SCAN", "starting_structure": "a calculated one from the Alexandria database"}, "ground_state": {"method": "r²SCAN", "program": "our DFT code", "energy_above_hull_meV_per_atom": 56, "magnetic_order": "ferromagnetic", "kind_of_order_is_decided_in_this_method": false}, "notes_on_the_results": {"notes": ["The remaining notes are on the crystal's structure and ground state.", "Another structure of this formula, one from Alexandria in space group R3m, lies 52 meV per atom below the crystal.", "The magnetic order is undecided, since a rougher run with opposed spins, which are slight within the atomic spheres, ended near or below parallel spins and wasn't followed up. DFT often gives a metal weak moments that the real one lacks, so this one's may not be real."]}, "run_times": {"this_property": ["Our DFT code, r²SCAN single point with Bader charges (4 atoms, 2,000 k-points, spin-polarised): 1.9 min on 16 vCPUs (Intel Xeon)."]}}